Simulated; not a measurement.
{"formula": "CeCoIn5", "space_group": "P4/mmm", "property": "the elastic constants, and the bulk, shear and Young's moduli, in a hybrid", "method": {"name": "small strains in a hybrid, starting from the crystal as relaxed in r²SCAN0", "program": "dft", "run_in": "r²SCAN0", "as_run": ["There are no elastic constants in r²SCAN0. It has moments and next to no gap there, and r²SCAN doesn't end in one state on the two k-meshes, so it can't correct for the coarse one."], "in_general": "The crystal is strained slightly along each independent direction, in the hybrid that relaxed it and its own magnetic order. Each cell's atoms are relaxed on a coarse k-mesh, and r²SCAN's change of stress on a fine one corrects for that, except in a magnetic or correlated insulator, or where a strain nearly closes r²SCAN's gap. The moduli are Hill's means at 0 K. The DFT code relaxes the crystal and each strained cell's atoms, and gives the stresses. Our own scripts combine them and fit the constants."}, "values": {"bulk_modulus_in_GPa": null, "shear_modulus_in_GPa": null, "Young's_modulus_in_GPa": null}, "structure": {"cell": {"a": 4.726, "c": 7.487}, "sites": [["Ce", "1a", 0, 0, 0], ["Co", "1b", 0, 0, 0.5], ["In", "1c", 0.5, 0.5, 0], ["In", "4i", 0, 0.5, 0.3041]], "relaxed_in": "r²SCAN0", "starting_structure": "a measured one from the Crystallography Open Database"}, "notes_on_the_results": {"notes": ["There are no elastic constants in r²SCAN0. It has moments and next to no gap there, and r²SCAN doesn't end in one state on the two k-meshes, so it can't correct for the coarse one."]}}